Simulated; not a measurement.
{"title": "Ir dissolved in θ-TaN", "series": ["Guests in θ-TaN, between the sites", "Guests in θ-TaN, on the N site", "Guests in θ-TaN, on the Ta site", "Ir in conducting nitrides, between the sites", "Ir in conducting nitrides, on a metal's site", "Ir in conducting nitrides, on a non-metal's site"], "method": "Plane-wave PAW DFT in our DFT code, in a neutral periodic cell of the ideal crystal, of fixed size, at 0 K, with no zero-point energy or spin–orbit coupling. The learned potential PET-OMat-S 1.0 proposed starting structures, and gives none of the values. r²SCAN relaxed them with quicker settings: a 2×2×2 k-mesh, a smearing of 0.2 eV, coarser grids, larger cores for a host's late metals, and plane waves that fade out around 390 eV. r²SCAN's energies are single points at those structures, on a 6×6×6 mesh (interpolated from a coarser one) with that cutoff at 570 eV and a search for lower electronic and magnetic states, and are extrapolated from a smearing of 0.1 eV to none. PBEsol, RPBE and optB86b-vdW gave single points on the coarse mesh, with spin only where r²SCAN has moments and with those structures stretched to each one's own lattice, and take r²SCAN's correction for the mesh. Tantalum has 13 valence electrons.", "definitions": "A solution energy is that of putting one guest atom in the crystal, and is positive where that costs energy. The guest comes from face-centred cubic Ir. A removed host atom goes to a reservoir at either of two limits. Each is where the host meets that pure element (body-centred cubic Ta; N₂ gas) or, if that comes first, where the other element's vacancies cost nothing. Each method has its own limits, which are named as in r²SCAN. These are outer bounds, which ignore antisites, the host's other compounds and any that the guest would form. A relaxation volume is by how much the defect would swell the crystal at a fixed shape (which the bulk modulus also assumes), from the cell's pressure. The strain energy is roughly what that swelling would take off the solution energy, and hasn't been taken off. A route's highest saddle includes the making of any vacancy, and so is its activation energy in equilibrium, along its easiest direction. Routes and sites that aren't listed aren't compared, and may be lower.", "known_errors": "These solution energies haven't been checked against measurements. Interstitials' barriers in compounds haven't been checked against measurements. In compounds, activation energies were on average 51% off the measured ones, and 9 of 10 were too high. That misses our mark for the values. In tests, a final mesh 1.6 times as dense moved 9 solution energies by 0.03 eV on average (0.9% of their size, and 0.06 eV at most). Cells of twice the size moved 15 solution energies by 0.05 eV on average (1.4% of their size, and 0.19 eV at most). VASP in our DFT code's place moved 9 solution energies by 0.01 eV on average (0.3% of their size, and 0.03 eV at most).", "doubts": ["Some of these results are doubtful; see the notes after them."], "host": {"name": "θ-TaN", "structure": "WC type", "space_group": "P-6m2 (187)", "r²SCAN lattice constants, Å": [2.936, 2.936, 2.885], "r²SCAN bulk modulus, GPa": 357, "supercell": "128 sites, at least 11.54 Å from their images", "formation energy, eV per atom": {"r²SCAN": -1.33, "PBEsol": -1.33, "RPBE": -0.94, "optB86b-vdW": -1.33}, "r²SCAN mean Bader charges, e": {"Ta": 1.66, "N": -1.66}, "r²SCAN chemical potentials, in eV from the pure elements'": {"Ta-rich": {"Ta": 0.0, "N": -2.65}, "N-rich": {"Ta": -2.65, "N": 0.0}}}, "sites": {"on the Ta site": {"solution energy, eV": {"against pure Ta": {"r²SCAN": 5.08, "PBEsol": 4.87, "RPBE": 4.64, "optB86b-vdW": 4.87}, "Ta-rich": {"r²SCAN": 5.08, "PBEsol": 4.87, "RPBE": 4.64, "optB86b-vdW": 4.87}, "N-rich": {"r²SCAN": 2.43, "PBEsol": 2.2, "RPBE": 2.75, "optB86b-vdW": 2.2}}, "agreement": "r²SCAN, PBEsol, RPBE and optB86b-vdW put its value against pure Ta from 4.64 to 5.08 eV, a spread of 9% of r²SCAN's value.", "in r²SCAN": {"guest's nearest atoms' distances, Å": {"N": [2.17, 2.17, 2.17, 2.17, 2.69, 2.69], "Ta": [2.66, 2.66]}, "guest's Bader charge, e": 0.21, "guest's Bader volume, Å³": 15.1, "guest's moment, μB": 0.0, "relaxation volume, Å³": 0.7, "those distances in the perfect crystal, Å": {"N": [2.23, 2.23, 2.23, 2.23, 2.23, 2.23], "Ta": [2.88, 2.88]}, "guest's distance from the site, Å": 0.38, "largest move of a host atom, Å": 0.16, "strain energy of the fixed cell, eV": 0.0, "atoms around the guest (x y z from it, Å)": "N -1.20 -1.06 -1.46; N -1.20 -1.06 1.46; N 0.32 1.58 -1.46; N 0.32 1.58 1.46; Ta -2.65 -0.19 0.00; Ta -1.15 2.40 0.00; N 1.91 -1.10 -1.54; N 1.91 -1.10 1.54; Ta 0.35 -0.20 -2.84; Ta 0.35 -0.20 2.84; Ta -1.15 -2.71 0.00; Ta 1.77 2.35 0.00; Ta 3.22 -0.21 0.00; Ta 1.79 -2.68 0.00; N -2.62 1.51 -1.45; N -2.62 1.51 1.45"}}, "on the N site": {"solution energy, eV": {"against pure N": {"r²SCAN": 10.45, "PBEsol": 10.52, "RPBE": 9.25, "optB86b-vdW": 10.26}, "Ta-rich": {"r²SCAN": 7.8, "PBEsol": 7.85, "RPBE": 7.36, "optB86b-vdW": 7.59}, "N-rich": {"r²SCAN": 10.45, "PBEsol": 10.52, "RPBE": 9.25, "optB86b-vdW": 10.26}}, "agreement": "r²SCAN, PBEsol, RPBE and optB86b-vdW put its value against pure N from 9.25 to 10.52 eV, a spread of 12% of r²SCAN's value.", "in r²SCAN": {"guest's nearest atoms' distances, Å": {"Ta": [2.39, 2.39, 2.39, 2.4, 2.4, 2.4], "N": [2.95, 2.98, 3.0, 3.0, 3.0, 3.0, 3.0, 3.0]}, "guest's Bader charge, e": -1.27, "guest's Bader volume, Å³": 16.3, "guest's moment, μB": 0.0, "relaxation volume, Å³": 17.7, "those distances in the perfect crystal, Å": {"Ta": [2.23, 2.23, 2.23, 2.23, 2.23, 2.23], "N": [2.88, 2.88]}, "guest's distance from the site, Å": 0.02, "largest move of a host atom, Å": 0.18, "strain energy of the fixed cell, eV": 0.25, "atoms around the guest (x y z from it, Å)": "Ta 0.00 -1.85 -1.51; Ta 1.60 0.93 -1.51; Ta -1.60 0.93 -1.51; Ta 0.00 -1.84 1.55; Ta -1.59 0.92 1.55; Ta 1.59 0.92 1.55; N 0.00 0.00 -2.95; N 0.00 0.00 2.98; N -1.53 2.58 0.02; N 1.47 -2.62 0.02; N -1.47 -2.62 0.02; N 1.53 2.58 0.02; N -3.00 0.03 0.02; N 3.00 0.03 0.02"}}, "added, as an interstitial": {"solution energy, eV": {"r²SCAN": 12.49, "PBEsol": 12.38, "RPBE": 11.56, "optB86b-vdW": 12.18}, "agreement": "r²SCAN, PBEsol, RPBE and optB86b-vdW put it from 11.56 to 12.49 eV, a spread of 7% of r²SCAN's value.", "in r²SCAN": {"form": "The guest is on a site of N, 0.07 Å from its centre. An atom of N (2.0 Å from the guest) lies off the sites, 1.89 Å from an atom of Ta.", "guest's nearest atoms' distances, Å": {"N": [2.0], "Ta": [2.37, 2.41, 2.42, 2.44, 2.45, 2.45]}, "guest's Bader charge, e": -1.02, "guest's Bader volume, Å³": 15.7, "guest's moment, μB": 0.0, "relaxation volume, Å³": 27.4, "atoms around the guest (x y z from it, Å)": "N 1.33 -0.78 1.27; Ta -1.63 0.93 1.46; Ta 1.57 0.93 -1.59; Ta -0.03 -1.83 -1.59; Ta -1.60 0.92 -1.60; Ta 1.62 1.08 1.49; Ta -0.14 -1.94 1.48; N -0.13 0.07 3.00; N -0.03 0.01 -3.02; N -1.56 2.59 -0.06; N 1.51 2.62 -0.06; N -3.03 0.04 -0.06; N -1.52 -2.63 -0.06; N 3.06 0.08 -0.17; N 1.45 -2.70 -0.17", "strain energy of the fixed cell, eV": 0.61}}}, "compared": {"Ta-rich": {"lowest of these sites": {"r²SCAN": "Ta site", "PBEsol": "Ta site", "RPBE": "Ta site", "optB86b-vdW": "Ta site"}, "each route's highest saddle over the guest on its lowest site, eV": {"as an interstitial": {"r²SCAN": 9.66, "PBEsol": 9.66, "RPBE": 9.09, "optB86b-vdW": 9.43}, "by Ta vacancies": {"r²SCAN": 5.71, "PBEsol": 6.11, "RPBE": 5.11, "optB86b-vdW": 5.99}, "by N vacancies": {"r²SCAN": 7.95, "PBEsol": 7.77, "RPBE": 7.35, "optB86b-vdW": 7.59}}, "lowest of these routes": {"r²SCAN": "by Ta vacancies", "PBEsol": "by Ta vacancies", "RPBE": "by Ta vacancies", "optB86b-vdW": "by Ta vacancies"}}, "N-rich": {"lowest of these sites": {"r²SCAN": "Ta site", "PBEsol": "Ta site", "RPBE": "Ta site", "optB86b-vdW": "Ta site"}, "each route's highest saddle over the guest on its lowest site, or in a pair with a vacancy where that lies lower, eV": {"as an interstitial": {"r²SCAN": 13.17, "PBEsol": 13.13, "RPBE": 11.68, "optB86b-vdW": 12.9}, "by Ta vacancies": {"r²SCAN": 3.91, "PBEsol": 4.24, "RPBE": 3.93, "optB86b-vdW": 4.11}, "by N vacancies": {"r²SCAN": 16.77, "PBEsol": 16.58, "RPBE": 13.72, "optB86b-vdW": 16.39}}, "such a pair's depth under the lowest site, with its vacancy paid for and with no clusters, eV": {"on Ta sites": {"r²SCAN": 0.86, "PBEsol": 0.8, "RPBE": 0.71, "optB86b-vdW": 0.79}}, "lowest of these routes": {"r²SCAN": "by Ta vacancies", "PBEsol": "by Ta vacancies", "RPBE": "by Ta vacancies", "optB86b-vdW": "by Ta vacancies"}}}, "notes_on_the_results": {"doubts": ["In r²SCAN the guest and a vacancy on the Ta sites still attract by 0.25 eV when 5.09 Å apart. If that comes from the cell's size, that site's solution, binding and activation energies are off by up to as much.", "The route by Ta vacancies has doubts, which its own record lists."]}, "run_times": ["r²SCAN relaxation of the perfect supercell, in our DFT code (128 atoms): 56 s on 16 vCPUs (AMD EPYC).", "r²SCAN single points at the full cutoff, on the fine mesh with a search for lower electronic states, and on the coarse mesh, in our DFT code (128 atoms): 1,435 s on 16 vCPUs (AMD EPYC 9755).", "single points in PBEsol, RPBE, optB86b-vdW, in our DFT code (128 atoms): 325 s on 8 vCPUs (Intel Xeon).", "relaxations of a reference crystal or molecule in each functional, in our DFT code, 8 runs (1 to 2 atoms): 7 to 86 s each on 8 vCPUs (AMD EPYC, Intel Xeon).", "a search for single sites' forms with the learned potential PET-OMat-S 1.0, which only proposes structures, 2 runs (128 atoms): 55 to 77 s each on 4 vCPUs (AMD EPYC).", "r²SCAN relaxations of one site, in our DFT code, 2 runs (128 atoms): 202 to 260 s each on 8 vCPUs (AMD EPYC 9755).", "r²SCAN single points at the full cutoff, on the fine mesh with a search for lower electronic states, and on the coarse mesh, in our DFT code, 6 runs (128 to 129 atoms): 29 to 49 s each on one H100.", "single points in PBEsol, RPBE, optB86b-vdW, in our DFT code, 3 runs (128 to 129 atoms): 14 to 49 s each on one H100.", "a search for forms and paths with the learned potential PET-OMat-S 1.0, which only proposes structures, 2 runs (129 atoms): 1,097 to 2,128 s each on 8 vCPUs (Intel Xeon).", "a stretch of the search for the lowest path, which is many r²SCAN relaxations and elastic bands, in our DFT code (129 atoms): 570 s on one H100."]}